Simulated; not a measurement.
{"formula": "Ni(NH3)2Br2", "space_group": "C2/m", "property": "band gap", "method": {"name": "HSE06, without phonons or spin–orbit coupling", "program": "dft", "known_error": "In our tests on 44 magnetic insulators of 3d metals, HSE06 missed the measured gap, mostly an edge of absorption, by 0.7 eV on average, and was usually too wide."}, "notes": ["Whether the gap is direct is judged in the zone of the magnetic cell, which is twice as large as the crystal's primitive cell and folds its bands.", "Excitations within a partly filled d shell can absorb light far below this gap.", "The remaining notes are on the crystal's structure and ground state.", "r²SCAN+U+rVV10 can choose the wrong magnetic order, or give one to a crystal that really has none."], "caution": "The crystal's structure or ground state is in some doubt; see the notes after the results.", "values": {"band_gap_eV": 3.85, "gap_type": "indirect, but nearly direct", "least_direct_gap_eV": 3.86, "sizes_of_the_largest_moments_within_atomic_spheres_μB": {"Ni": 1.63}}, "structure": {"cell": {"a": 8.286, "b": 8.116, "c": 3.833, "beta": 91.07}, "sites": [["Ni", "2a", 0, 0, 0], ["N", "4i", 0.2452, 0, 0.0048], ["H", "4i", 0.2922, 0, 0.7617], ["H", "8j", 0.207, 0.3995, 0.8709], ["Br", "4h", 0, 0.2238, 0.5]], "relaxed_in": "r²SCAN+U+rVV10 (U = 2.4 eV on Ni)", "starting_structure": "a calculated one from the Alexandria database"}, "ground_state": {"method": "r²SCAN+U+rVV10", "program": "dft", "energy_above_hull_meV_per_atom": 0, "band_gap_eV": 2.86, "magnetic_order": "antiferromagnetic"}, "notes_on_the_results": {"notes": ["The remaining notes are on the crystal's structure and ground state.", "The lowest calculated mixture of competing phases rests on the fitted energy of Ni, with which that metal's compounds are usually off by 0.1 eV for each of its atoms, and seldom by over 0.3. Alloys and other metal-rich compounds of Ni are left out in r²SCAN+U+rVV10, and one of them might lower the mixture."]}, "run_times": {"this_property": ["HSE06 single point with band energies (22 atoms, 45 k-points, bands at 10 k-points, spin-polarised): 53 s on 16 vCPUs (Intel Xeon)."]}}